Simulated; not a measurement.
{"material": "amorphous In₂₈Zn₂₈Ga₂₆Al₁₈ oxide", "nominal_atomic_percent": {"Al": 7.63, "Ga": 11.02, "In": 11.86, "O": 57.63, "Zn": 11.86}, "how_its_cells_were_made": "The learned potential PET-MAD-S 1.6 cooled 6 melts of about 100 atoms (starting temperature 3200 to 3500 K) at 71 to 78 K/ps, with its pressure corrected to DFT's, to 45% of their starting temperature, and then to 300 K in a few ps. VASP, in r²SCAN+rVV10 without spin, then relaxed each glass's atoms and volume at 0 K. Springs kept the hot anions from pairing. So fast a quench leaves more disorder than a real glass has, and the composition may really crystallise or unmix.", "cell": "Number 6 of 6. One cell's values scatter about the glass's.", "atoms_in_the_cell": {"Al": 7, "Ga": 11, "In": 12, "O": 57, "Zn": 12}, "structure": {"method": "A learned potential's quench, last relaxed in r²SCAN+rVV10 by our DFT code.", "cubic_cell_side_angstrom": 10.68, "positions_angstrom": {"Al": [[5.36, 8.34, 3.9], [0.68, 9.08, 5.2], [7.22, 6.79, 6.15], [10.11, 7.26, 7.39], [10.47, 10.03, 8.19], [7.61, 1.04, 7.54], [5.83, 0.87, 4.59]], "Ga": [[0.1, 7.94, 10.51], [7.15, 9.76, 2.02], [3.07, 9.09, 8.95], [1.53, 3.76, 6.76], [0.93, 6.09, 5.0], [4.34, 5.73, 2.95], [9.81, 8.56, 2.41], [3.42, 3.65, 9.36], [3.63, 3.18, 4.76], [8.4, 1.51, 3.35], [5.28, 7.05, 8.87]], "In": [[5.35, 0.88, 10.06], [8.3, 9.74, 5.36], [3.29, 6.02, 0.24], [1.48, 10.65, 0.49], [4.1, 6.01, 6.41], [7.91, 8.33, 9.09], [7.16, 6.51, 1.28], [5.12, 9.4, 6.75], [0.11, 5.05, 9.8], [0.6, 1.82, 4.4], [9.03, 4.13, 6.7], [3.44, 2.46, 2.01]], "O": [[3.48, 10.47, 10.46], [4.75, 6.72, 4.44], [10.46, 4.37, 1.04], [2.59, 2.4, 6.12], [7.83, 5.31, 5.4], [1.68, 3.76, 8.6], [5.2, 2.11, 1.05], [1.34, 6.53, 10.5], [10.61, 5.84, 6.56], [6.86, 2.36, 4.08], [1.7, 7.76, 4.68], [3.9, 8.76, 2.68], [4.26, 1.52, 4.06], [9.46, 0.67, 4.61], [9.87, 8.66, 4.27], [1.57, 10.6, 5.01], [3.98, 7.87, 10.1], [2.14, 0.79, 2.27], [8.94, 10.05, 1.77], [3.77, 7.78, 7.48], [2.85, 3.82, 0.44], [9.62, 3.78, 8.7], [8.45, 7.65, 7.05], [7.29, 0.92, 9.26], [4.66, 3.99, 3.3], [7.53, 2.76, 7.12], [6.04, 8.86, 8.49], [6.64, 8.09, 2.64], [8.89, 10.51, 7.29], [2.07, 3.22, 3.52], [0.0, 3.15, 5.97], [0.04, 5.71, 3.51], [0.82, 8.79, 1.54], [6.87, 6.76, 9.93], [7.05, 10.62, 3.64], [4.92, 4.04, 5.9], [0.73, 0.79, 7.92], [7.42, 4.77, 2.43], [6.19, 9.92, 0.52], [9.5, 9.48, 9.68], [9.92, 6.94, 9.09], [2.61, 6.04, 2.35], [9.83, 2.8, 3.18], [5.1, 6.06, 1.33], [1.24, 9.23, 9.45], [4.64, 2.44, 8.77], [8.07, 1.81, 1.47], [9.24, 7.33, 1.15], [4.76, 9.84, 4.75], [6.01, 6.23, 7.28], [0.25, 8.77, 6.92], [2.35, 5.09, 5.71], [3.64, 10.42, 7.78], [10.6, 1.29, 10.62], [6.68, 8.27, 5.31], [6.45, 0.46, 6.28], [4.09, 5.36, 8.98]], "Zn": [[9.9, 2.57, 1.2], [6.59, 3.09, 1.86], [3.16, 10.5, 3.7], [2.32, 0.67, 6.84], [2.15, 7.87, 2.74], [5.73, 3.26, 7.45], [1.24, 4.63, 2.33], [4.49, 9.06, 0.89], [8.64, 0.45, 10.67], [6.47, 4.19, 4.51], [9.25, 4.72, 2.93], [0.1, 2.26, 8.87]]}}, "density": {"method": "The volume that VASP's r²SCAN+rVV10 gave after the learned potential's quench.", "known_error": "It was 4% from the measured density (root mean square) in 45 oxide glasses and dense films.", "g_per_cm3": 5.49}, "thermal_conductivity": {"method": "Calculated by the harmonic theory of Allen and Feldman, in r²SCAN+rVV10 without spin, by our plane-wave PAW DFT code. That relaxed the cell's atoms again at its volume, to 0.003 eV/Å, and found its force constants by perturbation theory, at 500 eV and Γ. They were interpolated to 4×4×4 wavevectors, with the long-ranged forces of the Born charges. A mode's diffusivity sums its couplings to the others by the heat flux, and we gave that sum's delta function a Gaussian's standard deviation of 1.1 meV, which is four spacings of the lower half of the modes. The modes have Bose–Einstein statistics, and the structure is frozen at every temperature. Anharmonicity, the long free paths of sound waves, any electrons' heat and a film's interfaces are left out.", "known_error": "It usually reads low, and it failed its check on films. For about 55 bulk oxide glasses at room temperature, it gave a median 0.8 of the measured value, and 0.65 to 1.1 for eight in ten. About a quarter of those were measured as diffusivities, which we multiplied by our own heat capacities. For 19 oxide and nitride films the median was 0.8 too, but that range was 0.5 to 1.6, and it predicted the changes between one laboratory's films no better than assuming none. In–Zn and In–Ga–Zn oxides read 0.45 to 0.75, and no oxide of Hf or Zr could be checked. Other temperatures are nearly unchecked, and the cold values can be much lower still, as Si₃N₄'s was at 100 K.", "at_300_k_w_per_m_k": 0.751, "along_x_y_and_z_at_300_k_w_per_m_k": [0.76, 0.728, 0.764], "by_temperature_w_per_m_k": {"100 K": 0.418, "150 K": 0.552, "200 K": 0.643, "250 K": 0.706, "300 K": 0.751, "400 K": 0.806, "500 K": 0.836, "600 K": 0.854}}, "dielectric_response": {"method": "Perturbation theory in r²SCAN+rVV10 by our DFT code, on a shifted 2×2×2 mesh, with the ions' part from the harmonic modes at Γ. One soft mode can dominate that part in a cell.", "known_error": "These weren't themselves checked against measurements. In 356 oxide cells both constants were a median 2% above those of a method in VASP, whose static constant erred by about 25% against measured oxides. That one was 1.6 to 1.8 times too high for five of nine films with much La or Zr, and only 0.4 to 0.6 of the four highest measured constants, those of Nb₂O₅, SrTa₂O₆, LaLuO₃ and a bismuth borate.", "electronic_dielectric_constant": 3.81, "static_dielectric_constant": 12.4, "mean_born_charges_e": {"Al": 2.8, "Ga": 2.88, "In": 3.21, "O": -2.02, "Zn": 2.1}}, "run_times": ["r²SCAN+rVV10 relaxation, perturbation theory with a field and Allen–Feldman sums in our DFT code (99 atoms): 659 s on 16 vCPUs (AMD EPYC)."]}